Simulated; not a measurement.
{"formula": "C5H5O3N", "space_group": "P-1", "property": "band gap", "method": {"name": "HSE06, without phonons or spin–orbit coupling, but for the values that name the coupling", "program": "dft", "known_error": "In our tests on crystals of molecules or rare-gas atoms, HSE06's gap was 2 to 4.6 eV narrower than our G₀W₀'s and 3.8 narrower than one measured band gap, though 0.3 above one edge of absorption."}, "notes": ["HSE06's band edges were sought on its k-mesh, at points where the ground state's bands lie at or near their edges, and where its own levels pointed to a narrower gap. So a place that symmetry doesn't fix is usually taken from those bands, and is only rough.", "Coordinates of k are in the reciprocal axes of the conventional cell."], "structure": {"cell": {"a": 4.72, "b": 5.574, "c": 10.104, "alpha": 83.45, "beta": 76.79, "gamma": 78.32}, "sites": [["C", "2i", 0.0199, 0.4633, 0.2411], ["C", "2i", 0.0517, 0.2827, 0.7941], ["C", "2i", 0.1986, 0.4495, 0.3311], ["C", "2i", 0.2452, 0.1555, 0.8861], ["C", "2i", 0.3524, 0.2473, 0.4108], ["H", "2i", 0.0483, 0.6852, 0.7957], ["H", "2i", 0.2325, 0.0951, 0.4307], ["H", "2i", 0.3684, 0.3088, 0.507], ["H", "2i", 0.4237, 0.82, 0.6454], ["H", "2i", 0.4808, 0.2118, 1.0063], ["O", "2i", 0.2319, 0.68, 0.3474], ["O", "2i", 0.3027, 0.9299, 0.9015], ["O", "2i", 0.3454, 0.3067, 0.9457], ["N", "2i", 0.0722, 0.8496, 0.2685]], "relaxed_in": "r²SCAN+rVV10", "starting_structure": "a measured one from the Crystallography Open Database"}, "values": {"band_gap_eV": 4.56, "gap_type": "indirect", "valence_top_at": "zone-boundary point k = (0.5, 0.5, 0)", "conduction_bottom_at": "Γ", "least_direct_gap_eV": 4.7, "least_direct_gap_at": "near k = (0.04, 0.01, −0.08)", "band_gap_with_spin_orbit_eV": 4.56}, "ground_state": {"method": "r²SCAN+rVV10", "program": "dft", "energy_above_hull_meV_per_atom": 316, "band_gap_eV": 3.65, "magnetic_order": "none"}, "notes_on_the_results": {"notes": ["Spin–orbit coupling doesn't change the gap in r²SCAN on this structure, and so is taken not to change HSE06's.", "The remaining notes are on the crystal's structure and ground state.", "Its volume ends 10% smaller than in the measured structure from which it began. The calculation leaves out thermal and zero-point expansion.", "Another structure of this formula, a measured one (COD 2223524) in space group P2_1/c, made of separate C₅H₅O₃N molecules whose atoms are bonded differently, lies 133 meV per atom below the crystal."]}, "run_times": {"this_property": ["HSE06 single point with band energies (28 atoms, 24 k-points, bands at 6 k-points): 15 s on 16 vCPUs (AMD EPYC).", "r²SCAN single point (28 atoms, 40 k-points): 11 s on 4 vCPUs (Intel Xeon).", "r²SCAN single point (28 atoms, 168 k-points): 12 s on 16 vCPUs (AMD EPYC).", "r²SCAN single point with band energies, 3 runs (28 atoms, 40 k-points): from 7 s (bands at 15 k-points) to 11 s (bands at 135 k-points) on 16 vCPUs (AMD EPYC), summing to 26 s.", "r²SCAN+SOC single point with band energies (28 atoms, 40 k-points, with a search for the band edges over many further k-points): 13 s on 16 vCPUs (AMD EPYC).", "Together these used 18 vCPU-minutes.", "Of these, the runs added for a study of the band edges with spin–orbit coupling (methods run: r²SCAN, r²SCAN+SOC) used 14 vCPU-minutes.", "A calculation may also rest on runs that weren't added for it."]}}